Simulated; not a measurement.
{"formula": "Cu2MnIn", "space_group": "Fm-3m", "property": "phonon spectrum", "method": {"name": "harmonic phonons by finite displacements in r²SCAN", "program": "The DFT code for the forces and phonopy 4.13 for the interpolation, with our own scripts for the force constants and sums", "known_error": "In our tests on crystals that r²SCAN makes magnetic metals, the highest optical frequency at Γ, without any longitudinal shift, was typically 4% from the measured one and at worst 19% (12 crystals), but it gave a stable ferromagnet (hcp Co) a large imaginary mode in two programs."}, "notes": ["The force constants are from frozen waves at 6 distinct wavevectors, on a superlattice that is at least 12 Å across. The softest waves were calculated again with more k-points.", "The electrons are smeared by 0.15 eV, which weakens any anomaly that comes from the Fermi surface.", "The sums over the modes are given whether or not the crystal survives to each temperature, and leave out anharmonicity, thermal expansion, the electrons' part and the spins' part.", "The k-points can move a metal's low modes far: in our tests a denser mesh raised one by half in one metal, and made a large imaginary one real in another.", "An instability that the Fermi surface causes between the calculated wavevectors could be missed, as could a weak one to a uniform strain.", "The Debye temperature is that of a Debye spectrum with the same mean frequency, and can lie far from the usual one, which rests on the sound waves.", "The dispersion's lines are in the reciprocal axes of the conventional cell, and run from Γ up to the wave that doubles the primitive cell. A point with * is interpolated, which is least sure for the lowest branches, and can make a real mode imaginary.", "The remaining notes are on the crystal's structure and ground state.", "r²SCAN can give a metal moments that are too large, or that the real one lacks, and can choose the wrong order."], "structure": {"cell": {"a": 6.171}, "sites": [["Cu", "8c", 0.25, 0.25, 0.25], ["Mn", "4a", 0, 0, 0], ["In", "4b", 0.5, 0.5, 0.5]], "relaxed_in": "r²SCAN", "starting_structure": "a measured one from the Crystallography Open Database"}, "values": {"has_imaginary_modes": false, "highest_frequency_cm-1": 217, "optical_frequencies_at_gamma_cm-1": [128, 128, 128, 168, 168, 168, 194, 194, 194], "frequencies_at_zone_boundary_cm-1": {"X": [26, 26, 133, 137, 143, 143, 143, 143, 152, 184, 217, 217], "L": [62, 62, 96, 96, 104, 127, 175, 186, 186, 190, 192, 192]}, "dispersion_cm-1": {"(ζ, 0, 0)": {"ζ = 0": [0, 0, 0, 128, 128, 128, 168, 168, 168, 194, 194, 194], "ζ = 1/4*": [40, 40, 52, 110, 110, 132, 161, 180, 180, 192, 192, 193], "ζ = 1/2": [60, 60, 94, 94, 94, 140, 149, 180, 180, 190, 201, 201], "ζ = 3/4*": [39, 39, 118, 118, 121, 142, 149, 164, 164, 185, 212, 212], "ζ = 1": [26, 26, 133, 137, 143, 143, 143, 143, 152, 184, 217, 217]}, "(ζ, ζ, 0)": {"ζ = 0": [0, 0, 0, 128, 128, 128, 168, 168, 168, 194, 194, 194], "ζ = 1/4*": [26, 55, 80, 104, 106, 130, 162, 178, 183, 188, 193, 197], "ζ = 1/2": [33, 66, 85, 115, 136, 140, 153, 163, 169, 192, 204, 205], "ζ = 3/4*": [28, 67, 105, 113, 136, 141, 145, 153, 174, 198, 203, 212], "ζ = 1": [26, 26, 133, 137, 143, 143, 143, 143, 152, 184, 217, 217]}, "(ζ, ζ, ζ)": {"ζ = 0": [0, 0, 0, 128, 128, 128, 168, 168, 168, 194, 194, 194], "ζ = 1/8*": [25, 25, 57, 113, 123, 123, 171, 171, 178, 190, 194, 194], "ζ = 1/4*": [45, 45, 87, 111, 111, 117, 170, 177, 177, 194, 194, 194], "ζ = 3/8*": [58, 58, 92, 100, 100, 144, 157, 183, 183, 193, 193, 196], "ζ = 1/2": [62, 62, 96, 96, 104, 127, 175, 186, 186, 190, 192, 192]}}, "density_of_states": {"bin_width_cm-1": 20, "percent_of_modes": [0, 3, 7, 7, 7, 9, 14, 12, 13, 16, 12]}, "mean_frequency_cm-1": 138, "mean_frequency_by_element_cm-1": {"Cu": 131, "Mn": 163, "In": 128}, "debye_temperature_of_the_mean_frequency_K": 265, "widest_gap_cm-1": 0, "zero_point_energy_meV_per_atom": 25.7, "vibrational_free_energy_meV_per_atom": {"50 K": 25, "100 K": 20, "200 K": -3, "298 K": -37, "600 K": -186, "1000 K": -443}, "vibrational_entropy_J_per_K_mol_atoms": {"50 K": 5.0, "100 K": 14.4, "200 K": 28.7, "298 K": 38.1, "600 K": 55.1, "1000 K": 67.8}, "isochoric_heat_capacity_J_per_K_mol_atoms": {"50 K": 9.0, "100 K": 17.8, "200 K": 22.8, "298 K": 23.9, "600 K": 24.7, "1000 K": 24.8}, "isochoric_specific_heat_at_298_K_J_per_g_K": 0.322, "mean_on_site_force_constant_N_per_m": {"Cu": 74, "Mn": 92, "In": 133}, "rms_displacement_along_one_axis_at_298_K_Å": {"Cu": 0.121, "Mn": 0.094, "In": 0.103}, "rms_displacement_along_one_axis_at_0_K_Å": {"Cu": 0.051, "Mn": 0.046, "In": 0.04}}, "ground_state": {"method": "r²SCAN", "program": "dft", "energy_above_hull_meV_per_atom": 25, "magnetic_order": "ferromagnetic"}, "notes_on_the_results": {"notes": ["The zone's boundary is listed only where a wave doubles the cell. The softest mode there has 58% of its kinetic energy on Cu and 37% on In, and moves the atoms mostly across the wavevector. Cu moves furthest.", "The spectrum has no gap wider than 6 cm⁻¹.", "The forces are those of its calculated ferromagnetic order at 0 K."]}, "run_times": {"this_property": ["r²SCAN single point, 2 runs (4 atoms, spin-polarised): 19 s (3,456 k-points) and 32 s (20×20×20 k-mesh) on 4 vCPUs (AMD EPYC).", "r²SCAN single point, 13 runs (spin-polarised): from 53 s (4 atoms, 3,456 k-points) to 4.2 min (16 atoms, 864 k-points) on 16 vCPUs (AMD EPYC), summing to 34 min.", "phonopy, phonon spectrum and thermal properties from given force constants (4 atoms): 2 s on 4 vCPUs (AMD EPYC).", "phonopy, phonon density of states from given force constants (4 atoms): 2 s on 4 vCPUs (AMD EPYC).", "phonopy, phonon dispersion from given force constants (4 atoms): 2 s on 4 vCPUs (AMD EPYC).", "Together these used 9.1 vCPU-hours."]}}